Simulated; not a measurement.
{"what": "The passage of one Ta atom through monolayer h-BN with a single N vacancy.", "series": ["Metals through monolayer h-BN with a single N vacancy (the metal changes)", "Ta through openings in monolayer h-BN (the opening changes)"], "method": "Plane-wave PAW DFT in our DFT code, with a smooth cutoff about 510 eV, Gaussian smearing of 0.01 eV, a dipole correction and a search for lower electronic states at each minimum and top. Structures, and every value that names no other method, are from r²SCAN+rVV10 on Γ alone, at its own lattice constant. The values of HSE06+rVV10, rev-vdW-DF2, RPBE are single points at those structures, and not their own minima or saddles. HSE06's rVV10 has our DFT code's own fitted damping. RPBE has no dispersion. The periodic cell is neutral, with one guest, and the sheet free-standing, with no substrate, metal film or field. Energies are static, with no zero-point or thermal terms, and with collinear spin and no spin–orbit coupling.", "search": "The learned potential PET-MAD-S 1.6 proposed the structures: it dropped the atom on up to ten spots of each face (or of one, where they're alike) and put it at 16 random places in the sheet, all within 2.3 Å of the defect's middle, and relaxed 15 ways through, of which 1 had its minima relaxed in DFT. The minima and tops given here were then relaxed in r²SCAN+rVV10, with every atom free and the cell fixed, the tops by a climbing elastic band. The atom was also dropped into the widest channel in r²SCAN+rVV10 itself. The path is the lowest over all those hops, which may be joined through copies by symmetry. Hops that looked far lower than the highest weren't climbed. No path was tried on which the atom stays behind in place of one of the sheet's, so a lower route may exist.", "lab_check": "The barriers are unchecked, as we found no measured one for a metal's passage through a known opening. Against related measurements, mostly on supported sheets or bulk crystals, r²SCAN+rVV10 missed two of our marks. Taking a top under the free atom's energy plus 0.3 eV as passable, it gave 4 of 5 reported outcomes (3 of them inferred with DFT's help), but not the only one that was blocked, Au at bilayer silica. For K on graphene it gave a binding 46% (0.46 eV) stronger, and a height just over 7% lower, than those on graphite, against marks of 25% and 7%. It met our marks on 6 bond lengths in graphene's holes (1.2% off on average; 4 are EXAFS fits of N-doped carbon powders) and on adatoms' sites and magnetism (5 of 6 right, but not Co's site).", "known_errors": "The search can miss a lower path or minimum. A second one, with other random starts and twice the effort, moved 5 of 58 random cases' barriers by over 0.1 eV: one down by 0.4 eV (53%), and four up by 8 to 14%. Another learned potential led DFT to a barrier over 0.1 eV lower in 2 of 27 (by 4 to 5%), and to such a deeper minimum in 1 of 28 (by 7% of its binding). Cells about twice as large moved 10 barriers by 0.05 eV on average (1.5% of their mean, but 45% of the smallest), and their binding energies by up to 7%, though the cases that depend most on the k-mesh weren't among them. In 4 cases VASP, on the same structures, differed by up to 0.02 eV in the barrier (at most 8%) and up to 0.13 eV in the binding energy (29% of that one).", "definitions": "A minimum counts if the guest has pulled none of the sheet's atoms from its place and lies within 3.1 Å of the defect's axis, or else only where no other was found. A landing is the lowest such one that an atom dropped from that side relaxed into, which can lie within the sheet, or at which the proposed paths stopped at over 0.5 Å from the middle on that side, if the way from there has the same top. A barrier is the path's top over that landing, so it leaves out the energy to get away again afterwards. The binding energy is the free atom's and the empty sheet's, less that of the deepest minimum that counts, which needn't lie on the path. A height is over the sheet's middle plane, as that lies about the atom. The solid metal is bcc Ta.", "empty_sheet": {"cell": "B36N35", "unstrained_lattice_constant_A": 2.499, "faces_are_alike": false, "widest_straight_channel_radius_to_the_nuclei_A": 1.39, "buckling_A": 0.49, "cell_moment_muB": {"r²SCAN+rVV10": 1.0, "HSE06+rVV10": 1.0, "rev-vdW-DF2": 1.0, "RPBE": 1.0}, "highest_filled_and_lowest_empty_level_from_the_upper_vacuum_eV": {"r²SCAN+rVV10": [-3.67, -2.22], "HSE06+rVV10": [-3.92, -2.13]}, "about": "This is the lowest form that was found from starts near the plain cut. One whose atoms have hopped to other sites could be lower.", "largest_move_as_the_opening_relaxed_A": 0.35}, "free_atom_moment_muB": {"r²SCAN+rVV10": 3.0, "HSE06+rVV10": 3.0, "rev-vdW-DF2": 3.0, "RPBE": 3.0}, "outcome": "A trap lies on the path, out of which the atom has to climb about 3.2 eV in r²SCAN+rVV10, more than the barrier from above. On the way from below the atom meets a trap, out of which it has to climb about 3.3 eV in r²SCAN+rVV10, more than the barrier from that side. In r²SCAN+rVV10 the opening holds the atom 4.1 eV more tightly than the perfect sheet does, so getting away costs more than passing.", "energies": {"barrier_from_above_eV": {"r²SCAN+rVV10": 2.05, "HSE06+rVV10": 2.24, "rev-vdW-DF2": 2.2, "RPBE": 2.09}, "barrier_from_below_eV": {"r²SCAN+rVV10": 2.06, "HSE06+rVV10": 2.24, "rev-vdW-DF2": 2.21, "RPBE": 2.1}, "binding_energy_eV": {"r²SCAN+rVV10": 4.88, "HSE06+rVV10": 4.97, "rev-vdW-DF2": 5.07, "RPBE": 4.28}, "top_over_the_free_atom_eV": {"r²SCAN+rVV10": -2.82, "HSE06+rVV10": -2.73, "rev-vdW-DF2": -2.86, "RPBE": -2.18}, "deepest_minimum_over_the_solid_metal_eV": {"r²SCAN+rVV10": 3.43}, "top_over_the_solid_metal_eV": {"r²SCAN+rVV10": 5.48}, "deepest_minimum_over_an_adatom_on_the_perfect_sheet_eV": {"r²SCAN+rVV10": -4.07, "HSE06+rVV10": -4.29, "rev-vdW-DF2": -4.4, "RPBE": -4.18}, "top_over_an_adatom_on_the_perfect_sheet_eV": {"r²SCAN+rVV10": -2.02, "HSE06+rVV10": -2.05, "rev-vdW-DF2": -2.19, "RPBE": -2.08}}, "agreement": {"barrier_from_above": "The 4 functionals span 0.19 eV (9% of r²SCAN+rVV10's value), and agree on the sign.", "binding_energy": "The 4 functionals span 0.79 eV (16% of r²SCAN+rVV10's value), and agree on the sign.", "top_over_the_free_atom": "The 4 functionals span 0.68 eV (24% of r²SCAN+rVV10's value), and agree on the sign."}, "landing_from_above": {"height_A": 1.82, "nearest_neighbours_A": {"B": [2.17, 2.17, 2.17]}, "guest_hirshfeld_moment_muB": 0.0, "guest_bader_charge_e": 0.56, "largest_move_of_a_sheet_atom_A": 0.91, "cell_moment_muB": {"r²SCAN+rVV10": 0.0, "HSE06+rVV10": 0.0, "rev-vdW-DF2": 0.0, "RPBE": 0.0}, "highest_filled_and_lowest_empty_level_from_the_upper_vacuum_eV": {"r²SCAN+rVV10": [-4.31, -2.87], "HSE06+rVV10": [-4.58, -2.52]}}, "landing_from_below": {"height_A": -1.82, "nearest_neighbours_A": {"B": [2.17, 2.17, 2.18]}, "guest_hirshfeld_moment_muB": 0.0, "guest_bader_charge_e": 0.56, "largest_move_of_a_sheet_atom_A": 0.76, "cell_moment_muB": {"r²SCAN+rVV10": 0.0, "HSE06+rVV10": 0.0, "rev-vdW-DF2": 0.0, "RPBE": 0.0}, "highest_filled_and_lowest_empty_level_from_the_upper_vacuum_eV": {"r²SCAN+rVV10": [-4.75, -3.31], "HSE06+rVV10": [-5.08, -3.02]}}, "top_of_the_path": {"height_A": 1.03, "nearest_neighbours_A": {"N": [2.0, 2.19], "B": [2.13, 2.18, 2.25]}, "guest_hirshfeld_moment_muB": 0.6, "guest_bader_charge_e": 1.53, "sheet_bonds_opened": ["B–N from 1.45 to 3.74 Å"], "sheet_bonds_made": ["B–B from 2.55 to 1.86 Å"], "largest_move_of_a_sheet_atom_A": 2.46, "cell_moment_muB": {"r²SCAN+rVV10": 0.0, "HSE06+rVV10": 0.0, "rev-vdW-DF2": 0.0, "RPBE": 0.0}, "highest_filled_and_lowest_empty_level_from_the_upper_vacuum_eV": {"r²SCAN+rVV10": [-4.14, -2.9], "HSE06+rVV10": [-4.46, -2.68]}, "energy_of_bending_the_sheet_alone_eV": 8.53}, "lower_minimum_with_an_atom_of_the_sheet_out_of_its_place": {"under_the_deepest_that_counts_eV": 1.26, "height_A": 1.36, "from_the_axis_A": 1.71, "nearest_neighbours_A": {"N": [1.92, 1.92], "B": [1.95]}, "sheet_bonds_opened": ["B–N from 1.45 to 2.90 Å", "B–N from 1.48 to 2.90 Å"], "sheet_bonds_made": ["B–B from 2.44 to 1.65 Å", "B–B from 2.19 to 1.65 Å"]}, "path": {"about": "From above to below, in r²SCAN+rVV10. Energies count from the landing from above, and the images' include the smearing's entropy.", "steps": [{"minimum_eV": 0.0, "height_A": 1.82, "nearest_neighbours_A": {"B": [2.17, 2.17, 2.17]}}, {"hop": "climbed", "top_eV": 2.05, "images_height_A": [1.82, 1.5, 1.52, 0.87, 1.03, 0.87, 1.35, -0.38, -0.91], "images_eV": [0.0, 1.46, 1.69, 1.82, 2.05, 1.62, -1.25, -0.59, -1.11], "images_cell_moment_muB": [0.0, 0.0, 0.0, 0.0, 0.0, 0.0, 0.0, 0.0, 0.0], "its_dips_relaxed": [{"minimum_eV": -1.26, "height_A": 1.36, "nearest_neighbours_A": {"N": [1.92, 1.92], "B": [1.95]}}]}, {"minimum_eV": -1.11, "height_A": -0.91, "nearest_neighbours_A": {"N": [1.92, 1.92], "B": [1.98, 2.46, 2.46, 2.71, 2.71]}}, {"hop": "climbed", "top_eV": 1.92, "images_height_A": [-0.91, -0.97, -1.1, -1.43, -1.48, -1.78, -1.82], "images_eV": [-1.11, -1.04, 0.19, 1.92, 1.35, 0.09, 0.0], "images_cell_moment_muB": [0.0, 0.0, 0.0, 0.0, 0.0, 0.0, 0.0]}, {"minimum_eV": 0.0, "height_A": -1.82, "nearest_neighbours_A": {"B": [2.17, 2.17, 2.18]}}], "crosses_this_far_from_the_axis_A": 1.2}, "structures": {"about": "Cartesian positions in Å, from r²SCAN+rVV10, of the guest and of 24 of the sheet's atoms about its way.", "cell": [[14.996, 0.0, 0.0], [-7.498, 12.987, 0.0], [0.0, 0.0, 14.0]], "empty": ["B -1.09 0.70 0.12", "B -2.47 2.87 -0.01", "N -1.21 2.15 -0.03", "N -2.49 4.32 -0.04", "B 1.24 -3.60 -0.13", "B 0.00 -1.43 -0.35", "N 1.23 -2.14 -0.17", "B 1.09 0.70 0.12", "N 2.39 0.00 0.14", "B 0.00 2.91 -0.05", "N 1.21 2.15 -0.03", "N 0.00 4.34 -0.08", "B 2.47 -1.44 0.01", "B 3.68 0.71 0.12", "B 2.47 2.87 -0.01", "N 3.72 2.15 0.07", "N -3.73 -2.16 0.03", "B -3.68 0.71 0.12", "N -2.39 0.00 0.14", "N -3.72 2.15 0.07", "B -1.24 -3.60 -0.13", "N 0.00 -4.33 -0.15", "B -2.47 -1.44 0.00", "N -1.23 -2.14 -0.17"], "landing_from_above": ["Ta 0.00 0.00 2.13", "B -1.32 0.76 0.58", "B -2.50 2.89 0.06", "N -1.25 2.18 0.23", "N -2.50 4.33 -0.05", "B 1.25 -3.61 0.05", "B 0.00 -1.51 0.56", "N 1.26 -2.17 0.23", "B 1.31 0.76 0.58", "N 2.51 0.00 0.24", "B 0.00 2.89 0.15", "N 1.25 2.18 0.22", "N 0.00 4.33 -0.01", "B 2.50 -1.45 0.17", "B 3.75 0.72 0.07", "B 2.50 2.89 0.05", "N 3.75 2.17 0.04", "N -3.75 -2.16 -0.01", "B -3.75 0.72 0.07", "N -2.51 0.00 0.24", "N -3.75 2.17 0.04", "B -1.25 -3.61 0.04", "N 0.00 -4.33 0.02", "B -2.50 -1.45 0.16", "N -1.26 -2.17 0.21"], "landing_from_below": ["Ta 0.00 0.00 -2.15", "B -1.31 0.76 -0.59", "B -2.50 2.89 -0.06", "N -1.25 2.18 -0.24", "N -2.50 4.33 0.05", "B 1.25 -3.61 -0.06", "B 0.00 -1.52 -0.60", "N 1.26 -2.17 -0.24", "B 1.32 0.76 -0.61", "N 2.51 0.00 -0.25", "B 0.00 2.89 -0.18", "N 1.25 2.18 -0.26", "N 0.00 4.33 0.00", "B 2.50 -1.45 -0.17", "B 3.75 0.72 -0.07", "B 2.50 2.89 -0.08", "N 3.75 2.17 -0.05", "N -3.75 -2.16 -0.01", "B -3.75 0.72 -0.07", "N -2.51 0.00 -0.25", "N -3.75 2.17 -0.03", "B -1.25 -3.61 -0.07", "N 0.00 -4.33 -0.04", "B -2.50 -1.45 -0.19", "N -1.26 -2.18 -0.26"], "top_of_the_path": ["Ta -0.65 0.57 1.38", "B -1.68 -1.29 1.43", "B -2.46 2.93 0.33", "N -1.20 2.30 0.54", "N -2.49 4.37 0.12", "B 1.22 -3.54 0.13", "B -0.09 -1.35 0.35", "N 1.20 -2.10 0.31", "B 1.34 0.80 0.52", "N 2.54 0.05 0.29", "B 0.03 2.97 0.23", "N 1.29 2.24 0.20", "N 0.02 4.39 -0.03", "B 2.48 -1.39 0.27", "B 3.77 0.76 0.09", "B 2.53 2.94 -0.02", "N 3.78 2.20 -0.02", "N -3.79 -2.15 -0.46", "B -3.70 0.69 0.28", "N -2.46 -0.14 0.37", "N -3.70 2.15 0.32", "B -1.26 -3.63 -0.15", "N -0.01 -4.30 -0.02", "B -2.57 -1.47 -0.19", "N -1.30 -2.16 -0.05"]}, "run_times": ["relaxation with r²SCAN+rVV10 in our DFT code (2 atoms): 4 s on 8 vCPUs (AMD EPYC).", "starting structures, relaxed by the learned potential PET-MAD-S 1.6 (71 atoms): 65 s on 4 vCPUs (AMD EPYC).", "r²SCAN+rVV10 relaxations in our DFT code, with searches for lower electronic states, 23 runs (71 to 72 atoms): 63 to 1,218 s each on 16 vCPUs (AMD EPYC, Intel Xeon).", "a search for resting places and paths, by the learned potential PET-MAD-S 1.6 (72 atoms): 1,042 s on 8 vCPUs (Intel Xeon).", "r²SCAN+rVV10 climbing elastic band in our DFT code, with a search for lower electronic states at its top, 2 runs (72 atoms): 1,419 to 2,010 s each on 16 vCPUs (AMD EPYC).", "single points in our DFT code, with searches for lower electronic states, by r²SCAN+rVV10, rev-vdW-DF2, RPBE, 5 runs (1 to 72 atoms): 75 to 364 s each on 16 vCPUs (AMD EPYC).", "HSE06+rVV10 single point in our DFT code, started from r²SCAN+rVV10's, with searches for lower electronic states, 5 runs (1 to 72 atoms): 21 to 38 s each on one H200.", "single points in our DFT code, with searches for lower electronic states, by r²SCAN+rVV10 (71 atoms): 56 s on 16 vCPUs (AMD EPYC).", "r²SCAN+rVV10 relaxation of the solid metal in our DFT code (1 atoms): 22 s on 8 vCPUs (AMD EPYC)."]}